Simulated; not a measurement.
{"formula": "Sr2SnVO6", "space_group": "P2_1/c", "property": "surface energy and band edges", "of": {"face": "(1 1 1)", "termination": "O (out of 4 O), with 3 O (out of 4 O) at 0.28 Å and O at 1.26 Å beneath it as cut"}, "method": {"name": "r²SCAN+U (U = 1 eV on V) on a slab, with HSE06 for the band edges that are marked so", "program": "dft", "known_error": "Magnets with a gap are untested, and on ten faces of other crystals ionisation energies were on average 0.8 eV too low in r²SCAN and 0.4 eV off in HSE06, and up to 1.7 and 1.1 too low. No slab in those tests had a U."}, "notes": ["The slab was started in the crystal's magnetic order, and no other was tried at the face.", "The moments are sizes, for each element's outermost atoms, however deep those lie. Each is within a sphere whose radius is about 0.4 of its atom's shortest bond, so a change in that bond at the face changes the value by that alone.", "The cut isn't flat, but goes round some atoms.", "The cut breaks 27.2 Sr–O (2.53 to 3.09 Å), 6.8 Sn–O (2.02 to 2.09 Å) and 2.3 V–O (1.98 Å) bonds per nm², for the two new faces together.", "The slab is bare and stoichiometric. A learned potential (PET-OMat) chose its cut and starting positions, from which r²SCAN+U relaxed it, with its middle held. A reconstruction may have been missed.", "The values leave out spin–orbit coupling.", "The remaining notes are on the crystal's structure and ground state.", "r²SCAN+U can choose the wrong magnetic order, or give one to a crystal that really has none.", "A U can give moments to a compound with one d electron that really has none, as it does the metal SrVO₃, and VO₂, whose ions really pair."], "caution": "Some of these results are doubtful; see the notes after them.", "structure": {"cell": {"a": 5.597, "b": 5.574, "c": 9.701, "beta": 124.97}, "sites": [["Sr", "4e", 0.2533, 0.0103, 0.7509], ["Sn", "2a", 0, 0, 0], ["V", "2d", 0.5, 0, 0.5], ["O", "4e", 0.2036, 0.0047, 0.2539], ["O", "4e", 0.2735, 0.723, 0.0237], ["O", "4e", 0.2977, 0.2382, 0.0285]], "relaxed_in": "r²SCAN+U (U = 1 eV on V)", "starting_structure": "a calculated one from the Alexandria database", "slab": {"atoms": 120, "thickness_A": 16.8, "surface_cell": {"a": 7.9, "b": 11.19, "gamma": 90.0}}}, "values": {"surface_energy_J_per_m2": 1.05, "ionisation_energy_eV": 5.22, "electron_affinity_eV": 4.11, "ionisation_energy_hse06_eV": 6.3, "electron_affinity_hse06_eV": 3.53, "gap_at_face_eV": 1.11, "tensile_surface_stress_averaged_over_directions_N_per_m": -0.7, "outer_atoms_move_out_from_slab_middle_A": {"O": -0.15}, "moment_within_spheres_of_topmost_atoms_μB": {"V": 0.0}, "their_moment_within_spheres_in_the_crystal_μB": {"V": 0.8}}, "ground_state": {"method": "r²SCAN+U", "program": "dft", "energy_above_hull_meV_per_atom": 49, "magnetic_order": "ferromagnetic"}, "notes_on_the_results": {"notes": ["In HSE06 the crystal and the slab may have their open shells in different states, so its band edges are less sure.", "In the slab's middle, the orbitals that have a U started from the crystal's own filling. Near its faces they went on from a thinner slab's, which had started from that too. The free atoms were slightly shaken. Some or all of the outer V ions ended in another filling than the crystal's. The outer ions' other fillings weren't searched, and one may lie lower."]}, "run_times": {"this_property": ["The learned potential PET-OMat, first guess at the structure, which DFT may not use (20 atoms): 11 s on 4 vCPUs (Intel Xeon).", "The learned potential PET-OMat, screening and relaxations of candidate slabs, 4 runs (at most 96 atoms): from 90 s (1 face) to 5.4 min (14 faces) on 16 vCPUs (AMD EPYC), summing to 12 min.", "r²SCAN+U relaxation in a fixed cell, 11 runs (spin-polarised): from 38 s (20 atoms, 54 k-points, 6 steps) to 7.0 min (120 atoms, 6 k-points, cell with vacuum, 9 steps) on 16 vCPUs, summing to 27 min.", "r²SCAN+U single point (20 atoms, 54 k-points, spin-polarised): 21 s on 4 vCPUs (AMD EPYC).", "r²SCAN+U single point, 14 runs (spin-polarised): from 10 s (20 atoms, 60 k-points) to 3.0 min (60 atoms, 24 k-points, cell with vacuum) on 16 vCPUs, summing to 17 min.", "r²SCAN+U single point with band energies, 3 runs (spin-polarised, cell with vacuum): from 3.4 min (60 atoms, 16 k-points, bands at 38 k-points) to 7.3 min (120 atoms, 6 k-points, bands at 17 k-points) on 16 vCPUs (AMD EPYC), summing to 15 min.", "r²SCAN+U single point with band energies (20 atoms, 36 k-points, bands at 1 k-point, spin-polarised): 18 s on 4 vCPUs (AMD EPYC).", "HSE06 single point with band energies (20 atoms, 36 k-points, bands at 5 k-points, spin-polarised): 63 s on 16 vCPUs (AMD EPYC).", "HSE06 single point (80 atoms, 4 k-points, spin-polarised, cell with vacuum): 2.8 h on 32 vCPUs (AMD EPYC).", "HSE06 single point, 2 runs (40 atoms, 9 k-points, spin-polarised, cell with vacuum): 30 to 37 min each on 16 vCPUs (AMD EPYC).", "Together these used 126 vCPU-hours.", "These runs were for 4 cuts of its faces together."]}}